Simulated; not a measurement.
{"formula": "BaTiSi3O9", "space_group": "P-6c2", "property": "the elastic constants, and the bulk, shear and Young's moduli", "method": {"name": "small strains, starting from the crystal as relaxed in r²SCAN+D4", "program": "our DFT code", "run_in": "r²SCAN+D4", "as_run": ["Our DFT code strained the relaxed crystal, in r²SCAN+D4."], "in_general": "The cell is strained slightly along each independent direction, its atoms are relaxed, and the elastic constants are read from the stresses, in the ground state's own method and magnetic order. The moduli are Hill's means for a dense polycrystal at 0 K. They say how a perfect crystal gives at first, and nothing of when it yields or breaks. Our DFT code, VASP or ABINIT gives the forces and stresses, and our own scripts fit the constants to them. Outside our DFT code they also relax the atoms, and they correct VASP's stress for its cutoff."}, "notes": ["Our DFT code strained the relaxed crystal, in r²SCAN+D4."], "values": {"bulk_modulus_in_GPa": 122, "shear_modulus_in_GPa": 62, "Young's_modulus_in_GPa": 159}, "structure": {"cell": {"a": 6.636, "c": 9.779}, "sites": [["Ba", "2a", 0, 0, 0], ["Ti", "2c", "1/3", "2/3", 0], ["Si", "6k", 0.4475, 0.0442, 0.25], ["O", "6k", 0.4118, 0.2725, 0.25], ["O", "12l", 0.097, 0.4204, 0.1129]], "relaxed_in": "r²SCAN+D4", "starting_structure": "a measured one from the Crystallography Open Database"}, "notes_on_the_results": {"notes": ["Elastic constants in GPa (atoms relaxed under strains of about 1%, x along a and y in the plane of a and b): C₁₁ = 199, C₁₂ = 70.5, C₁₃ = 85.7, C₃₃ = 225, C₄₄ = 59.4.", "A polycrystal, by Hill's mean: bulk modulus 122 GPa, shear modulus 61.9 GPa, Young's modulus 159 GPa, Poisson's ratio 0.28.", "A scan of these strained cells with the program dftd4 found no sharp step in D4."]}, "run_times": {"this_calculation": ["Our DFT code, r²SCAN+D4 relaxation in a fixed cell for the elastic constants, 5 runs (28 atoms, 75 k-points): from 15 s (3 steps) to 31 s (7 steps) on 16 vCPUs, summing to 2.0 min.", "dftd4, D4 dispersion coefficients under strain (28 atoms): 2 s on 4 vCPUs (AMD EPYC).", "Together these used 33 vCPU-minutes."]}}